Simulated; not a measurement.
{"formula": "Fe3SnN", "space_group": "Pm-3m", "property": "Mössbauer parameters", "of": {"nucleus": "119Sn"}, "method": {"name": "r²SCAN", "program": "dft", "known_error": "In our tests its isomer shifts missed 27 measured ones by 0.12 mm/s on average, and its splittings were typically a quarter off, and too large for tin(II)."}, "notes": ["The parameters are for atoms at rest. Velocities are for the γ ray of 23.87 keV.", "The hyperfine field rests on the calculated magnetic order, leaves out its orbital and dipolar parts, and isn't given as a value. At Sb in Pd₂MnSb it was 15% too large (Phys. Rev. C 13, OSTI 7362589).", "The isomer shift is against CaSnO₃ or SnO₂, from the density at the nucleus by a straight line that is fitted to the measured shifts of 27 sites. How well it ranks similar crystals hasn't been tested.", "The values leave out spin–orbit coupling.", "The remaining notes are on the crystal's structure and ground state.", "r²SCAN can give a metal moments that are too large, or that the real one lacks, and can choose the wrong order."], "values": {"sites": {"Sn": {"isomer_shift_mm_per_s": 1.74, "quadrupole_splitting_mm_per_s": 0, "contact_hyperfine_field_T": null}}}, "structure": {"cell": {"a": 3.914}, "sites": [["Fe", "3c", 0, 0.5, 0.5], ["Sn", "1a", 0, 0, 0], ["N", "1b", 0.5, 0.5, 0.5]], "relaxed_in": "r²SCAN", "starting_structure": "a calculated one from the Open Quantum Materials Database"}, "ground_state": {"method": "r²SCAN", "program": "dft", "energy_above_hull_meV_per_atom": 152, "magnetic_order": "ferromagnetic"}, "notes_on_the_results": {"notes": ["At Sn the calculation gives a contact hyperfine field of +97.0 T, counted as positive along the crystal's net spin moment.", "By Löwdin's projections, Sn's valence shell holds 1.53 s and 3.12 p electrons. These counts move charge from anions to cations, so they compare only between sites with like neighbours, and to about 0.03 electron. In a few test crystals an s electron was worth about +3.6 mm/s of shift, and a p electron −0.4."]}, "run_times": {"this_property": ["r²SCAN single point with electric field gradients, 2 runs (5 atoms, spin-polarised): 35 s (3,456 k-points) and 50 s (6,912 k-points) on 4 vCPUs (AMD EPYC).", "r²SCAN single point (5 atoms, 2,048 k-points, spin-polarised): 26 s on 4 vCPUs (AMD EPYC).", "Together these used 7.4 vCPU-minutes."]}}